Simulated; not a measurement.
{"formula": "Y2CuGa3", "space_group": "P3m1", "property": "relaxed structure and formation energy", "method": {"name": "r²SCAN", "program": "dft", "known_error": "On alloys and other crystals with few anions or none in our tests, it missed measured formation enthalpies by 0.05 eV per atom and volumes by 1.5% on average. Its competing phases and elements may have used any of our builds. Put on one zero, their energies agreed within 0.13 meV per atom in nine of ten, but about one magnetic run in fifty ended in another state."}, "notes": ["A learned potential took the relaxation's first steps, and DFT finished it. No distortion of lower symmetry was looked for, except any that an order of spins or orbitals brings, so the crystal may be unstable against one.", "The hull is built from a list of measured and predicted phases of these elements, in the same method. Most of those were relaxed by a learned potential and then loosely by DFT, which in a few left the potential's cell as it was.", "In our tests the cohesive energies of 22 transition metals missed by 0.4 eV per atom on average, and a compound carries its elements' errors in proportion.", "The states at the Fermi level are averaged over about 0.1 eV.", "A label such as Y1 counts that element's sites, in the structure's order.", "The formation energy is relative to hcp Y (ferromagnetic in r²SCAN, unlike the real metal; the moments lower that metal by about 40 meV per Y atom), fcc Cu and α-Ga.", "The relaxed crystal is itself among the listed phases, one from the Materials Project."], "values": {"formation_energy_eV_per_atom": -0.676, "energy_above_hull_meV_per_atom": 1, "cohesive_energy_eV_per_atom": 4.12, "band_gap_eV": 0.0, "states_at_fermi_level_per_eV_per_atom": 0.2, "unenhanced_sommerfeld_coefficient_mJ_per_K2_per_mol_of_atoms": 0.47, "density_g_per_cm3": 6.31, "volume_Å3_per_atom": 19.75, "magnetic_order": "none", "dimensions_of_bonding": 3, "is_polar": true, "nearest_neighbours_Å": {"Cu–Ga": 2.53, "Ga–Ga": 2.59, "Y–Cu": 2.9, "Y–Ga": 2.96}, "neighbours": {"Y1": "3 Cu at 2.90 Å, 9 Ga (3 at 2.98, 3 at 3.10 and 3 at 3.38 Å) and 1 Y at 3.42 Å", "Y2": "9 Ga (3 at 2.96, 3 at 2.97 and 3 at 3.37 Å), 3 Cu at 3.18 Å and 1 Y at 3.42 Å", "Cu": "4 Ga (3 at 2.53 and 1 at 3.07 Å) and 6 Y (3 at 2.90 and 3 at 3.18 Å)", "Ga1": "3 Ga at 2.59 Å, 6 Y (3 at 2.98 and 3 at 3.37 Å) and 1 Cu at 3.07 Å", "Ga2": "3 Cu at 2.53 Å, 6 Y (3 at 2.96 and 3 at 3.10 Å) and 1 Ga at 3.18 Å", "Ga3": "4 Ga (3 at 2.59 and 1 at 3.18 Å) and 6 Y (3 at 2.97 and 3 at 3.38 Å)"}, "lowest_mixture_of_other_formulas": [{"formula": "YGa2", "space_group": "P6/mmm", "share_of_atoms": 0.5, "formation_energy_eV_per_atom": -0.773, "structure_is_from": "the Materials Project"}, {"formula": "YCuGa", "space_group": "Pnma", "share_of_atoms": 0.5, "formation_energy_eV_per_atom": -0.58, "structure_is_from": "Alexandria"}], "energy_above_that_mixture_meV_per_atom": 1}, "structure": {"cell": {"a": 4.333, "c": 7.286}, "sites": [["Y", "1a", 0, 0, 0], ["Y", "1a", 0, 0, 0.4692], ["Cu", "1b", "1/3", "2/3", 0.2003], ["Ga", "1b", "1/3", "2/3", 0.7789], ["Ga", "1c", "2/3", "1/3", 0.2518], ["Ga", "1c", "2/3", "1/3", 0.6888]], "relaxed_in": "r²SCAN", "before_relaxation": {"source": "a calculated one from the Materials Project", "space_group": "P3m1", "cell": {"a": 4.334, "c": 7.282}, "sites": [["Y", "1a", 0, 0, 0], ["Y", "1a", 0, 0, 0.4695], ["Cu", "1b", "1/3", "2/3", 0.2003], ["Ga", "1b", "1/3", "2/3", 0.7788], ["Ga", "1c", "2/3", "1/3", 0.2515], ["Ga", "1c", "2/3", "1/3", 0.6893]]}}, "notes_on_the_results": {"notes": ["Another structure of this formula, one built by analogy with a form of Y₂CuSi₃, in space group Fmmm, lies 2 meV per atom below the crystal, which counts as a tie, and has nearly the same volume.", "No lower state came from starting with parallel spins.", "Its electrons could fill whole bands, but these overlap the next by at least 0.89 eV."]}, "run_times": {"relaxation_and_ground_state": ["r²SCAN single point, 5 runs (6 atoms): from 7 s (320 k-points, light settings) to 13 s (320 k-points, spin-polarised, light settings) on 4 vCPUs (AMD EPYC), summing to 58 s.", "r²SCAN relaxation (6 atoms, 375 k-points, 6 steps): 17 s on 4 vCPUs (AMD EPYC).", "r²SCAN single point with band energies (6 atoms, 450 k-points, bands at 237 k-points): 26 s on 4 vCPUs (AMD EPYC).", "Together these used 6.7 vCPU-minutes."]}}